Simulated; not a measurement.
{"formula": "Y3Co5B2", "space_group": "P4/mbm", "property": "altermagnetism and spin splitting", "method": {"name": "r²SCAN", "program": "The DFT code and BoltzTraP2 26.3.1", "known_error": "Its classing of a given order agreed with a second analysis for all 137 antiferromagnets in our tests, and r²SCAN overstated the largest splitting by 40% in the one metal that we set against photoemission (Yang et al., arXiv:2405.12575)."}, "notes": ["The remaining notes are on the crystal's structure and ground state.", "r²SCAN puts the magnetic metals Cr, Fe and Co too low in energy beside many of their compounds, so one that has been made can seem unstable, most of all where that element is among its competing phases.", "r²SCAN can give a metal moments that are too large, or that the real one lacks, and can choose the wrong order."], "caution": "Some of these results are doubtful; see the notes after them.", "structure": {"cell": {"a": 9.439, "c": 3.138}, "sites": [["Y", "2a", 0, 0, 0], ["Y", "4g", 0.1756, 0.6756, 0], ["Co", "2c", 0, 0.5, 0.5], ["Co", "8j", 0.0706, 0.2434, 0.5], ["B", "4g", 0.3852, 0.8852, 0]], "relaxed_in": "r²SCAN", "starting_structure": "a guess, made by putting other elements into a known structure and scaling its cell"}, "values": {"is_altermagnet": true, "largest_spin_moment_within_a_sphere_μB": 1.0, "wave_type": "d", "mean_splitting_in_the_top_1_eV_of_filled_states_eV": 0.02, "mean_splitting_in_the_bottom_1_eV_of_empty_states_eV": 0.039, "largest_splitting_in_those_filled_states_eV": 0.202, "largest_spin_polarisation_of_a_current_percent": null, "is_clearly_below_other_sorts_of_order": false, "best_other_order_less_best_altermagnet_meV_per_magnetic_atom": 0.5}, "ground_state": {"method": "r²SCAN", "program": "dft", "energy_above_hull_meV_per_atom": 134, "magnetic_order": "antiferromagnetic", "kind_of_order_is_decided_in_this_method": false}, "notes_on_the_results": {"notes": ["Those differ slightly, which adds to the error of any difference between the runs, and can by itself fail a check.", "In the calculated order, spins are opposed in all of the Co2–Co2 pairs at 2.48 Å and in half of the Co1–Co2 pairs at 2.51 Å. An element's sites are numbered as they come in the structure. The real crystal's pattern can be another.", "It is an altermagnet, of d-wave type. No translation or inversion takes one spin's atoms to the other's, but a twofold screw rotation does. So the two spins' bands are split, with a sign that changes across two surfaces through Γ. Of the orders that were searched, the best that isn't an altermagnet lies within 4 meV per Co of it, which is too close to rank. That compares the best order of each sort on the structure and k-points of the search's rougher runs, and so leaves out what each gains by relaxing. An order that alternates from cell to cell is no altermagnet. For each of the 7 distinct ways to double the cell, the one that is most like this order was also run, with no atom moved from this order's own relaxed structure. The lowest of those, which alternates across the (100) planes, lies within 4 meV per Co of it, which is too close to rank. Of the others, 1 couldn't be compared, since it turned into an altermagnet as the electrons converged. The energy that is given for the best other order counts the lowest of the doubled cells too.", "The splittings leave out spin–orbit coupling, and are between each band and the same band of the other spin at its k-point. A mean splitting is over a mesh of 251 k-points that is skewed to keep off the planes where symmetry allows no splitting. The largest splitting found in the top 1 eV of the filled states is 0.20 eV, between −0.29 and −0.09 eV from the Fermi level, at a point near k = (0.24, 0.22, 0.27). Bands are paired in order of energy, which understates a splitting where they cross. By BoltzTraP2, at 300 K and with one relaxation time for both spins, a current is polarised by 2% at most, which is less than the k-mesh resolves. Here k is in the reciprocal axes of the conventional cell.", "The remaining notes are on the crystal's structure and ground state.", "The magnetic order is undecided, since the lowest states are too close to rank with confidence.", "In its magnetic order, a distortion strains the crystal by up to 0.3% and shifts atoms by up to 0.03 Å, which is averaged out in the structure that is given."]}, "run_times": {"this_property": ["r²SCAN single point with band energies (20 atoms, 320 k-points, bands at 125 k-points, spin-polarised): 2.0 min on 16 vCPUs (Intel Xeon).", "BoltzTraP2, band interpolation and Boltzmann transport for one spin (20 atoms, 11 bands, 195 irreducible k-points): 2 s on 16 vCPUs (AMD EPYC).", "r²SCAN single point, 7 runs (spin-polarised): from 46 s (20 atoms, 160 k-points) to 6.0 min (40 atoms, 80 k-points) on 16 vCPUs (Intel Xeon), summing to 19 min.", "r²SCAN single point, 3 runs (40 atoms, 80 k-points, spin-polarised): 96 s to 2.5 h each on 16 vCPUs (Intel Xeon), summing to 3.7 h.", "r²SCAN single point, with its SCF unconverged (40 atoms, 80 k-points, spin-polarised): 12 min on 16 vCPUs (Intel Xeon).", "Together these used 69 vCPU-hours."]}}